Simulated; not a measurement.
{"formula": "CsPr(CO3)2", "space_group": "P-1", "property": "phonon spectrum", "method": {"name": "harmonic phonons by finite displacements in r²SCAN", "program": "Our DFT code for the forces and phonopy 4.13 for the interpolation, with our own scripts for the force constants and sums", "known_error": "In our tests of r²SCAN on insulators without moments, the highest optical frequency at Γ, without any longitudinal shift, was typically 1.3% from the measured one (91 crystals) and the entropy at 298 K 1.2% (62), with nine in ten within about 6 and 4%, but one soft polar mode was 30% too low."}, "notes": ["The force constants are from frozen waves at 8 distinct wavevectors, on a superlattice that is at least 17 Å across.", "The LO–TO splitting is from Born charges and ε∞ found by perturbation theory in our DFT code with r²SCAN.", "The sums over the modes are given whether or not the crystal survives to each temperature, and leave out anharmonicity and thermal expansion.", "The sums also lack the part of the 4f electrons that are held in the core.", "An instability between the calculated wavevectors could be missed, as could a weak one to a uniform strain.", "The Debye temperature is that of a Debye spectrum with the same mean frequency, and can lie far from the usual one, which rests on the sound waves.", "The dispersion's lines are in the reciprocal axes of the conventional cell, and run from Γ up to the wave that doubles the primitive cell. A point with * is interpolated, which is least sure for the lowest branches, and can make a real mode imaginary. At ζ = 0 the longitudinal modes have their shift for that direction. Only the lowest and the highest modes are listed, and … stands for the rest.", "Wavevectors q are in the reciprocal axes of the conventional cell.", "Our tests of these vibrations against measurement had no crystal with a partly filled 4f shell in the core.", "The remaining notes are on the crystal's structure and ground state.", "Pr is calculated as trivalent, with its 4f electrons held in the core, so their moment and levels are left out. Its PAW file is pslibrary's, regenerated with an added f projector that was set by agreement with VASP.", "Pr's filled 4f level can really lie above the anions' bands, and narrow the gap greatly.", "The gap in r²SCAN is usually too narrow, unless a real 4f level lies inside it."], "structure": {"cell": {"a": 8.602, "b": 8.902, "c": 8.972, "alpha": 98.48, "beta": 96.2, "gamma": 115.22}, "sites": [["Cs", "2i", 0.2393, 0.1888, 0.0296], ["Cs", "2i", 0.2416, 0.029, 0.5356], ["Pr", "2i", 0.2443, 0.7146, 0.039], ["Pr", "2i", 0.2609, 0.5209, 0.548], ["C", "2i", 0.004, 0.7279, 0.7115], ["C", "2i", 0.0247, 0.2887, 0.7897], ["C", "2i", 0.4178, 0.6011, 0.2663], ["C", "2i", 0.4555, 0.8591, 0.7557], ["O", "2i", 0.0457, 0.6307, 0.6181], ["O", "2i", 0.0631, 0.421, 0.898], ["O", "2i", 0.0946, 0.8037, 0.8465], ["O", "2i", 0.105, 0.8505, 0.2025], ["O", "2i", 0.1132, 0.2968, 0.6843], ["O", "2i", 0.1321, 0.2553, 0.3379], ["O", "2i", 0.2775, 0.6153, 0.2892], ["O", "2i", 0.3965, 0.7258, 0.8174], ["O", "2i", 0.4438, 0.8313, 0.6098], ["O", "2i", 0.4702, 0.626, 0.1406], ["O", "2i", 0.4783, 0.9917, 0.1617], ["O", "2i", 0.4968, 0.5624, 0.3736]], "relaxed_in": "r²SCAN", "starting_structure": "a measured one from the Crystallography Open Database"}, "values": {"has_imaginary_modes": false, "highest_frequency_cm-1": 1592, "optical_frequencies_at_gamma_cm-1": [48, 49, 49, 55, 57, 58, 59, 65, 67, 72, 78, 80, 82, 83, 89, 94, 98, 106, 107, 114, 119, 120, 120, 130, 131, 134, 135, 138, 144, 147, 152, 152, 159, 163, 168, 169, 178, 179, 180, 180, 184, 184, 189, 191, 196, 199, 203, 210, 210, 216, 219, 225, 226, 233, 234, 238, 244, 251, 253, 258, 260, 265, 267, 270, 275, 286, 288, 299, 313, 669, 670, 671, 673, 674, 676, 688, 688, 729, 732, 737, 738, 739, 742, 744, 753, 847, 847, 849, 849, 853, 854, 855, 856, 1073, 1078, 1083, 1085, 1086, 1088, 1094, 1099, 1366, 1376, 1382, 1392, 1397, 1400, 1407, 1423, 1470, 1475, 1487, 1500, 1506, 1516, 1543, 1592], "frequencies_at_zone_boundary_cm-1": {"q = (0, 1/2, 0)": [29, 35, 40, 43, 47, 49, 56, 58, 61, 61, 67, 68, 68, 74, 76, 83, 87, 87, 92, 98, 102, 105, 112, 115, 115, 122, 124, 132, 136, 142, 142, 145, 146, 151, 159, 162, 163, 170, 173, 174, 178, 181, 182, 187, 189, 190, 193, 195, 196, 204, 210, 212, 216, 217, 223, 226, 233, 239, 243, 244, 253, 256, 257, 262, 264, 267, 275, 285, 295, 298, 309, 310, 669, 670, 671, 673, 673, 675, 688, 688, 730, 733, 737, 740, 740, 741, 746, 750, 847, 849, 849, 850, 854, 854, 855, 855, 1073, 1078, 1083, 1085, 1086, 1088, 1095, 1099, 1380, 1384, 1384, 1396, 1404, 1404, 1412, 1420, 1470, 1476, 1486, 1516, 1526, 1537, 1548, 1564], "q = (1/2, 0, 0)": [36, 37, 39, 48, 50, 52, 55, 57, 62, 63, 66, 66, 70, 72, 77, 82, 86, 86, 92, 97, 99, 102, 105, 116, 119, 122, 131, 133, 134, 137, 138, 146, 147, 156, 161, 161, 163, 169, 169, 178, 178, 182, 182, 185, 190, 191, 194, 195, 201, 201, 207, 210, 211, 220, 221, 229, 233, 237, 243, 248, 250, 257, 258, 269, 269, 274, 277, 286, 292, 295, 309, 311, 669, 670, 671, 673, 673, 675, 688, 688, 729, 733, 738, 739, 741, 741, 746, 750, 847, 847, 850, 851, 854, 854, 856, 857, 1074, 1078, 1083, 1085, 1086, 1088, 1094, 1099, 1368, 1382, 1382, 1390, 1398, 1406, 1419, 1421, 1473, 1477, 1491, 1501, 1525, 1551, 1554, 1559], "q = (1/2, 0, 1/2)": [36, 38, 48, 48, 50, 52, 53, 56, 57, 63, 64, 65, 70, 71, 79, 80, 83, 88, 91, 101, 102, 104, 110, 113, 119, 121, 122, 132, 134, 139, 143, 146, 151, 154, 157, 160, 166, 168, 174, 177, 178, 179, 184, 186, 188, 192, 193, 195, 196, 204, 211, 214, 215, 220, 225, 225, 235, 240, 241, 242, 253, 253, 260, 265, 270, 272, 282, 282, 288, 293, 296, 310, 669, 670, 671, 672, 674, 675, 687, 688, 730, 732, 737, 739, 743, 745, 746, 747, 847, 847, 850, 851, 853, 855, 855, 856, 1074, 1078, 1083, 1086, 1086, 1088, 1094, 1099, 1372, 1381, 1382, 1396, 1397, 1399, 1419, 1422, 1478, 1484, 1485, 1504, 1537, 1548, 1551, 1556], "q = (0, 1/2, 1/2)": [37, 44, 45, 50, 52, 52, 54, 56, 58, 59, 65, 66, 69, 78, 80, 82, 85, 90, 93, 95, 100, 103, 106, 108, 120, 120, 123, 130, 136, 138, 145, 145, 152, 154, 158, 161, 164, 167, 170, 170, 179, 179, 185, 189, 189, 190, 195, 196, 202, 203, 204, 206, 214, 216, 225, 229, 237, 240, 242, 244, 254, 255, 261, 263, 265, 270, 277, 281, 289, 290, 311, 313, 669, 670, 671, 672, 674, 675, 687, 688, 730, 733, 738, 738, 743, 744, 746, 747, 848, 848, 849, 850, 854, 854, 855, 855, 1074, 1078, 1083, 1086, 1086, 1088, 1094, 1099, 1375, 1380, 1382, 1391, 1403, 1403, 1418, 1422, 1478, 1485, 1494, 1506, 1525, 1546, 1547, 1562], "q = (0, 0, 1/2)": [38, 39, 42, 44, 49, 52, 56, 57, 60, 62, 65, 69, 71, 74, 77, 79, 84, 85, 90, 98, 101, 104, 108, 114, 116, 120, 126, 129, 137, 138, 144, 147, 148, 154, 157, 158, 163, 163, 170, 173, 178, 183, 184, 187, 189, 192, 198, 199, 199, 201, 206, 210, 214, 217, 220, 230, 234, 241, 245, 248, 253, 255, 256, 261, 268, 269, 276, 278, 286, 294, 319, 326, 669, 670, 671, 672, 675, 675, 688, 688, 730, 732, 736, 738, 742, 745, 747, 748, 847, 847, 849, 850, 854, 854, 855, 856, 1074, 1078, 1083, 1086, 1086, 1088, 1094, 1099, 1368, 1373, 1386, 1394, 1399, 1408, 1409, 1422, 1479, 1482, 1499, 1505, 1513, 1522, 1590, 1590], "q = (1/2, 1/2, 1/2)": [39, 45, 46, 49, 51, 51, 55, 57, 60, 61, 63, 69, 70, 74, 76, 78, 83, 92, 96, 102, 107, 107, 108, 112, 117, 118, 119, 130, 136, 139, 141, 143, 150, 151, 156, 161, 163, 164, 172, 175, 179, 183, 184, 184, 188, 189, 194, 198, 205, 205, 206, 212, 215, 217, 222, 225, 236, 237, 243, 247, 252, 255, 259, 260, 267, 270, 275, 286, 292, 294, 301, 312, 669, 670, 671, 672, 675, 675, 687, 688, 729, 733, 736, 740, 743, 744, 746, 746, 847, 847, 850, 851, 854, 854, 855, 856, 1074, 1078, 1083, 1086, 1086, 1088, 1094, 1099, 1368, 1375, 1378, 1392, 1406, 1407, 1418, 1430, 1476, 1492, 1492, 1509, 1516, 1538, 1546, 1564], "q = (1/2, 1/2, 0)": [40, 42, 45, 46, 47, 53, 54, 62, 62, 64, 66, 70, 74, 76, 78, 80, 83, 86, 91, 99, 101, 107, 113, 114, 118, 119, 122, 128, 133, 139, 141, 144, 148, 152, 156, 160, 162, 167, 171, 176, 178, 181, 184, 186, 189, 194, 195, 197, 200, 200, 207, 209, 222, 226, 226, 229, 231, 234, 240, 246, 255, 257, 260, 263, 267, 271, 274, 280, 288, 291, 307, 312, 669, 670, 671, 674, 674, 675, 688, 688, 729, 733, 738, 738, 740, 740, 744, 752, 847, 847, 850, 850, 854, 855, 855, 856, 1074, 1078, 1083, 1085, 1086, 1088, 1094, 1099, 1370, 1380, 1384, 1392, 1396, 1410, 1429, 1432, 1470, 1475, 1489, 1500, 1516, 1526, 1554, 1568]}, "dispersion_cm-1": {"(ζ, 0, 0)": {"ζ = 0": [0, 0, 0, 49, 49, 49, 55, 57, 58, 59, 65, 67, 72, 78, 80, 82, 83, "…", 1500, 1516, 1525, 1557, 1592], "ζ = 1/4*": [22, 26, 41, 44, 49, 52, 54, 55, 60, 61, 62, 67, 70, 78, 79, "…", 1501, 1520, 1532, 1558, 1580], "ζ = 1/2": [36, 37, 39, 48, 50, 53, 55, 57, 62, 63, 66, 66, 70, 72, 77, "…", 1501, 1525, 1551, 1554, 1559]}, "(0, ζ, 0)": {"ζ = 0": [0, 0, 0, 48, 49, 50, 55, 57, 59, 59, 65, 67, 72, 78, 81, 82, 83, "…", 1500, 1516, 1537, 1544, 1592], "ζ = 1/4*": [18, 21, 39, 46, 48, 50, 53, 56, 59, 61, 63, 66, 72, 75, 79, "…", 1512, 1519, 1539, 1542, 1581], "ζ = 1/2": [29, 35, 40, 43, 47, 49, 56, 58, 61, 61, 67, 67, 68, 74, 76, "…", 1516, 1526, 1537, 1548, 1564]}, "(0, 0, ζ)": {"ζ = 0": [0, 0, 0, 48, 49, 49, 55, 57, 59, 61, 65, 67, 72, 78, 80, 82, 83, "…", 1500, 1516, 1531, 1588, 1592], "ζ = 1/4*": [22, 24, 40, 47, 48, 49, 56, 57, 59, 62, 64, 67, 71, 76, 78, "…", 1503, 1515, 1527, 1589, 1591], "ζ = 1/2": [38, 39, 42, 44, 49, 52, 57, 57, 61, 62, 65, 69, 71, 74, 77, "…", 1505, 1513, 1522, 1590, 1590]}}, "density_of_states": {"bin_width_cm-1": 100, "percent_of_modes": [17, 24, 18, 2, 0, 0, 7, 7, 7, 0, 7, 0, 0, 4, 5, 4]}, "mean_frequency_cm-1": 514, "mean_frequency_by_element_cm-1": {"Cs": 66, "Pr": 140, "C": 1003, "O": 488}, "debye_temperature_of_the_mean_frequency_K": 986, "widest_gap_cm-1": 340, "branch_groups": [{"branches": 72, "range_cm-1": [0, 329], "kinetic_energy_percent": {"O": 60, "Cs": 17, "Pr": 17}}, {"branches": 6, "range_cm-1": [669, 676], "kinetic_energy_percent": {"O": 93}}, {"branches": 2, "range_cm-1": [687, 689], "kinetic_energy_percent": {"O": 94}}, {"branches": 8, "range_cm-1": [729, 754], "kinetic_energy_percent": {"O": 92}}, {"branches": 8, "range_cm-1": [847, 857], "kinetic_energy_percent": {"C": 80, "O": 20}}, {"branches": 8, "range_cm-1": [1073, 1099], "kinetic_energy_percent": {"O": 99}}, {"branches": 8, "range_cm-1": [1365, 1437], "kinetic_energy_percent": {"C": 72, "O": 28}}, {"branches": 8, "range_cm-1": [1470, 1592], "kinetic_energy_percent": {"C": 73, "O": 27}}], "zero_point_energy_meV_per_atom": 95.6, "vibrational_free_energy_meV_per_atom": {"50 K": 95, "100 K": 92, "200 K": 80, "298 K": 60, "600 K": -31, "1000 K": -202}, "vibrational_entropy_J_per_K_mol_atoms": {"50 K": 2.9, "100 K": 7.9, "200 K": 16.1, "298 K": 22.2, "600 K": 35.2, "1000 K": 46.5}, "isochoric_heat_capacity_J_per_K_mol_atoms": {"50 K": 4.9, "100 K": 9.7, "200 K": 13.9, "298 K": 16.3, "600 K": 20.8, "1000 K": 23.1}, "isochoric_specific_heat_at_298_K_J_per_g_K": 0.415, "mean_on_site_force_constant_N_per_m": {"Cs": 41, "Pr": 218, "C": 886, "O": 382}, "rms_displacement_along_one_axis_at_298_K_Å": {"Cs": 0.134, "Pr": 0.088, "C": 0.102, "O": 0.128}, "rms_displacement_along_one_axis_at_0_K_Å": {"Cs": 0.047, "Pr": 0.034, "C": 0.054, "O": 0.067}, "rms_displacement_by_axis_at_298_K_Å": {"Cs": {"a": 0.123, "b": 0.136, "c": 0.139}, "Pr": {"a": 0.09, "b": 0.093, "c": 0.083}, "C": {"a": 0.102, "b": 0.107, "c": 0.098}, "O": {"a": 0.129, "b": 0.135, "c": 0.118}}}, "ground_state": {"method": "r²SCAN", "program": "our DFT code", "energy_above_hull_meV_per_atom": 0, "magnetic_order_without_4f_moments": "none"}, "notes_on_the_results": {"notes": ["The optical frequencies at Γ are without the shift of the longitudinal modes, which takes none above the highest.", "The zone's boundary is listed only where a wave doubles the cell. The softest mode there has 45% of its kinetic energy on Pr, 25% on Cs and 25% on O."]}, "run_times": {"this_property": ["Our DFT code, r²SCAN single point, 541 runs: from 13 s (40 atoms, 32 k-points) to 2.4 min (80 atoms, 16 k-points) on 16 vCPUs, summing to 7.4 h.", "Our DFT code, r²SCAN DFPT permittivity and Born charges with their ground state (40 atoms, 18 k-points): 6.9 min on 16 vCPUs (Intel Xeon).", "phonopy, phonon spectrum and thermal properties from given force constants (40 atoms): 56 s on 4 vCPUs (Intel Xeon).", "phonopy, phonon density of states from given force constants (40 atoms): 15 s on 4 vCPUs (Intel Xeon).", "phonopy, phonon dispersion from given force constants (40 atoms): 2 s on 4 vCPUs (Intel Xeon).", "Together these used 121 vCPU-hours."]}}